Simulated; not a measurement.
{"formula": "Y3Au7Si4", "space_group": "C2/m", "property": "band gap", "method": {"name": "HSE06, without phonons or spin–orbit coupling", "program": "dft", "known_error": "In our tests HSE06 closed several narrow gaps, of up to 0.3 eV, and an optical one of 0.75 eV. A zero can also be false where the real crystal has a lower symmetry."}, "values": {"band_gap_eV": 0.0, "band_gap_with_spin_orbit_eV": null}, "structure": {"cell": {"a": 15.896, "b": 4.266, "c": 9.507, "beta": 125.88}, "sites": [["Y", "2a", 0, 0, 0], ["Y", "4i", 0.3146, 0, 0.3163], ["Au", "2c", 0, 0, 0.5], ["Au", "4i", 0.1559, 0, 0.4111], ["Au", "4i", 0.3184, 0, 0.962], ["Au", "4i", 0.4942, 0, 0.7129], ["Si", "4i", 0.1207, 0, 0.8373], ["Si", "4i", 0.3347, 0, 0.7195]], "relaxed_in": "r²SCAN", "starting_structure": "a calculated one from the Alexandria database"}, "ground_state": {"method": "r²SCAN", "program": "dft", "energy_above_hull_meV_per_atom": 27, "band_gap_eV": 0.0, "band_gap_with_spin_orbit_eV": 0.0, "magnetic_order": "none"}, "notes_on_the_results": {"notes": ["HSE06 with spin–orbit coupling wasn't run, since so plain a metal would have no gap with it either."]}, "run_times": {"this_property": ["HSE06 single point with band energies (14 atoms, 81 k-points, bands at 14 k-points): 50 s on 16 vCPUs (AMD EPYC)."]}}